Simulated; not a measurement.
{"formula": "CaLa2Ag2", "space_group": "P4/mbm", "property": "electric field gradients and quadrupole couplings", "method": {"name": "r²SCAN", "program": "dft", "known_error": "In our tests on 74 crystals, 83 quadrupole couplings of various elements lay typically 10% from the measured ones, and within 25% four times in five, though small ones can be far off."}, "notes": ["The gradients are for atoms at rest. Vzz is the tensor's principal value of largest size. A coupling is the size of eQVzz/h, for the isotope's tabulated quadrupole moment Q (Stone, IAEA, INDC(NDS)-0833, 2021)."], "caution": "Some of these results are doubtful; see the notes after them.", "values": {"sites": {"Ca": {"Vzz_1e21_V_per_m2": 1.26, "asymmetry": 0.0, "isotope": "43Ca", "quadrupole_coupling_size_MHz": 1.24, "highest_NQR_line_MHz": 0.266}, "La": {"Vzz_1e21_V_per_m2": -3.41, "asymmetry": 0.21, "Vzz_axis": "at right angles to c", "isotope": "139La", "quadrupole_coupling_size_MHz": 17.0, "highest_NQR_line_MHz": 3.62}, "Ag": {"Vzz_1e21_V_per_m2": 7.18, "asymmetry": 0.27}}}, "structure": {"cell": {"a": 8.631, "c": 4.07}, "sites": [["Ca", "2a", 0, 0, 0], ["La", "4h", 0.162, 0.662, 0.5], ["Ag", "4g", 0.3725, 0.8725, 0]], "relaxed_in": "r²SCAN", "starting_structure": "a calculated one from the Alexandria database"}, "ground_state": {"method": "r²SCAN", "program": "dft", "energy_above_hull_meV_per_atom": 27, "magnetic_order": "none"}, "notes_on_the_results": {"notes": ["At Ca and Ag, a coarser mesh of k-points may change the gradient by up to a quarter, or by 0.04 × 10²¹ V/m² where it is small."]}, "run_times": {"this_property": ["r²SCAN single point with electric field gradients, 2 runs (10 atoms): 16 s (648 k-points) and 19 s (1,274 k-points) on 16 vCPUs (AMD EPYC)."]}}